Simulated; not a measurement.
{"formula": "BaCu2SiS4", "space_group": "I222", "property": "Seebeck coefficient against doping and temperature", "of": {"carriers": "electrons"}, "method": {"name": "Boltzmann equation at a constant relaxation time, on HSE06's bands with spin–orbit coupling, as our own script fitted them to its levels and r²SCAN's", "program": "The DFT code and BoltzTraP2 26.3.1", "known_error": "In our only tests with gaps over 1 eV in r²SCAN, on three oxides and TiCoSb, whose gaps reach 2.2 eV, it fell short of all 14 measured coefficients, typically by a third."}, "notes": ["BoltzTraP2 interpolated the bands from 108 k-points that symmetry leaves distinct, and misses further points near the edges by about 1 meV.", "Each mass is that of one parabolic band with as many electrons and the same conductivity or Seebeck coefficient.", "The values without an axis are for grains of all orientations side by side.", "While one sign of carrier conducts, the coefficient depends on how the relaxation time changes with energy, and not on its length. The second set of values has scattering in proportion to the density of states, which in doped crystals missed measurements by more, nearly always falling short, and sometimes had the wrong sign.", "Doping only moves the Fermi level in the static crystal's bands, which is crude at 10²¹ per cm³. Phonon drag and polarons are left out, and whether the crystal can be so doped or so heated isn't calculated.", "The remaining notes are on the crystal's structure and ground state.", "r²SCAN puts Cu's and Ag's filled d levels too high, so such a compound's gap is typically 0.6 to 1.1 eV too narrow, and can close."], "caution": "Some of these results are doubtful; see the notes after them.", "structure": {"cell": {"a": 6.107, "b": 7.279, "c": 8.046}, "sites": [["Ba", "2a", 0, 0, 0], ["Cu", "4j", 0, 0.5, 0.1627], ["Si", "2c", 0, 0, 0.5], ["S", "8k", 0.2029, 0.1678, 0.6554]], "relaxed_in": "r²SCAN", "starting_structure": "a calculated one, made by putting other elements into a structure from the Materials Project or the Crystallography Open Database and relaxing it with the learned potential PET-OMat"}, "values": {"net_doping_per_cm3": [1e+18, 1e+19, 1e+20, 1e+21], "seebeck_coefficient_microvolt_per_K": {"300 K": [-390, -201, -63, null], "600 K": [-484, -290, -124, -55], "900 K": [-549, -353, -178, -76]}, "seebeck_coefficient_with_scattering_by_density_of_states_microvolt_per_K": {"300 K": [-341, -158, -35, null], "600 K": [-428, -235, -68, 16], "900 K": [-478, -282, -101, 13]}, "seebeck_coefficient_by_axis_microvolt_per_K": {"a": {"300 K": [-391, -201, -64, null], "600 K": [-487, -292, -130, -72], "900 K": [-559, -364, -192, -96]}, "b": {"300 K": [-390, -201, -64, null], "600 K": [-482, -288, -119, -1], "900 K": [-538, -341, -159, -21]}, "c": {"300 K": [-390, -201, -63, null], "600 K": [-483, -289, -123, -55], "900 K": [-548, -352, -176, -73]}}, "conductivity_over_relaxation_time_1e18_per_ohm_m_s": {"300 K": [0.063, 0.63, 5.9, null], "600 K": [0.061, 0.6, 5.7, 37], "900 K": [0.057, 0.57, 5.3, 35]}, "conductivity_over_relaxation_time_by_axis_1e18_per_ohm_m_s": {"a": {"300 K": [0.06, 0.6, 5.7, null], "600 K": [0.058, 0.58, 5.6, 48], "900 K": [0.056, 0.56, 5.4, 45]}, "b": {"300 K": [0.046, 0.46, 4.3, null], "600 K": [0.044, 0.44, 4.1, 16], "900 K": [0.04, 0.4, 3.7, 15]}, "c": {"300 K": [0.084, 0.83, 7.8, null], "600 K": [0.08, 0.8, 7.5, 49], "900 K": [0.075, 0.74, 7.0, 45]}}, "fermi_level_above_the_conduction_band_bottom_eV": {"300 K": [-0.05, 0.02, 0.17, null], "600 K": [-0.16, -0.03, 0.15, 0.48], "900 K": [-0.29, -0.11, 0.11, 0.46]}, "conductivity_mass_in_electron_masses": {"300 K": [0.45, 0.45, 0.48, null], "600 K": [0.46, 0.47, 0.49, 0.75], "900 K": [0.5, 0.5, 0.53, 0.81]}, "seebeck_mass_in_electron_masses": {"300 K": [0.45, 0.45, 0.47, null], "600 K": [0.47, 0.47, 0.51, 0.93], "900 K": [0.51, 0.52, 0.57, 0.87]}, "highest_power_factor_over_relaxation_time_1e10_W_per_m_K2_s": {"300 K": 3.7, "600 K": 12, "900 K": 21}, "doping_at_that_power_factor_per_cm3": {"300 K": 1e+21, "600 K": 8e+20, "900 K": 6e+20}, "seebeck_coefficient_at_that_power_factor_microvolt_per_K": {"300 K": -31, "600 K": -60, "900 K": -96}, "with_a_coefficient_of_at_least_100_microvolt_per_K": {"highest_power_factor_over_relaxation_time_1e10_W_per_m_K2_s": {"300 K": 2.8, "600 K": 9.3, "900 K": 21}, "doping_at_that_power_factor_per_cm3": {"300 K": 3e+19, "600 K": 2e+20, "900 K": 5e+20}, "seebeck_coefficient_at_that_power_factor_microvolt_per_K": {"300 K": -132, "600 K": -101, "900 K": -100}}, "gap_of_these_bands_eV": 2.18}, "ground_state": {"method": "r²SCAN", "program": "dft", "energy_above_hull_meV_per_atom": 39, "magnetic_order": "none"}, "notes_on_the_results": {"notes": ["The bands are r²SCAN's, corrected by a fit to HSE06's own levels at 53 k-points. Near the edges the fit misses a point that is left out of it by about 1 meV, on average.", "The bands have a gap of 2.18 eV, against a gap of 1.37 eV in r²SCAN with spin–orbit coupling.", "Within 0.3 eV of their bottom, the conduction bands have minima at the zone-boundary point k = (0, 0, 1) (one valley) and at Γ (one valley, 0.25 eV higher). Here k is in the reciprocal axes of the conventional cell. Valleys with a barrier of under 15 meV between them count as one.", "A null Seebeck coefficient at one doping is where the Fermi level would lie over 0.5 eV beyond the gap, which wasn't calculated.", "The highest power factor is sought among the dopings of 10¹⁷ to 10²¹ per cm³ that give the coefficient the carriers' own sign, and leave the Fermi level within 0.5 eV of the gap. At 300 K it is still rising at one of those limits. At 300, 600 and 900 K its coefficient is under 100 μV/K in size, so the carriers' own conduction of heat would leave a poor thermoelectric."]}, "run_times": {"this_property": ["r²SCAN+SOC single point with band energies, 3 runs (8 atoms, 4×4×4 k-mesh): from 10 s (bands at 31 k-points) to 16 s (bands at 46 k-points) on 16 vCPUs (AMD EPYC), summing to 41 s.", "r²SCAN+SOC single point with band energies (8 atoms, 4×4×4 k-mesh, bands at 8 k-points): 23 s on 4 vCPUs (Intel Xeon).", "Gaussian-process model of a hybrid's correction to the bands, 3 runs: 1 to 2 s each on 4 vCPUs (AMD EPYC), summing to 4 s.", "HSE06+SOC single point with band energies, 2 runs (8 atoms, 3×3×3 k-mesh, light settings): 58 s (bands at 20 k-points) and 68 s (bands at 25 k-points) on 16 vCPUs (AMD EPYC).", "BoltzTraP2, band interpolation and Boltzmann transport (8 atoms, 6 bands, 108 irreducible k-points): 5 s on 4 vCPUs (AMD EPYC).", "BoltzTraP2, band interpolation and search for valleys (8 atoms, 6 bands, 108 irreducible k-points): 2 s on 4 vCPUs (AMD EPYC).", "Together these used 47 vCPU-minutes."]}}